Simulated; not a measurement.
{"formula": "ThCo2Si2", "space_group": "I4/mmm", "property": "magnetic ground state among collinear orders", "method": {"name": "r²SCAN", "program": "dft", "known_error": "On metals of V to Ni other than oxides and halides in our tests, it told rightly whether a magnet has a net moment or is an antiferromagnet in 82 of 96, made strong magnets' net moments 14% too large on average, and gave moments to 13 of 22 that have no magnetic order. Its competing phases and elements may have used one too. Put on one zero, their energies agreed within 0.13 meV per atom in nine of ten, but about one magnetic run in fifty ended in another state."}, "notes": ["The moments are spins alone, and a site's is that within a sphere whose radius is about 0.4 of its atom's shortest bond.", "The values with spin–orbit coupling rest on a further run, with no atom moved and the spins started along c. All the others leave it out.", "The polarisation is averaged over about 0.1 eV.", "Moments that are too large can reverse the polarisation's sign, as they do in iron.", "In our tests r²SCAN made most magnetic metals' net moments too large, a few by over half. A weak moment can be several times too large, and even a large one may not be real."], "caution": "Some of these results are doubtful; see the notes after them.", "structure": {"cell": {"a": 4.062, "c": 9.482}, "sites": [["Th", "2a", 0, 0, 0], ["Co", "4d", 0, 0.5, 0.25], ["Si", "4e", 0, 0, 0.364]], "relaxed_in": "r²SCAN", "starting_structure": "a calculated one from the Materials Project"}, "values": {"magnetic_order": "ferromagnetic", "kind_of_order_is_decided_in_this_method": true, "net_moment_μB_per_formula_unit": 1.44, "magnetisation_T": 0.21, "site_moments_μB": {"Th": -0.04, "Co": 0.82}, "spin_polarisation_at_fermi_level_percent": 13, "with_spin_orbit": {"sizes_of_spin_moments_μB": {"Co": 0.79}, "net_spin_moment_μB_per_formula_unit": 1.38}, "without_it_on_the_same_k_points": {"sizes_of_spin_moments_μB": {"Co": 0.8}, "net_spin_moment_μB_per_formula_unit": 1.39}, "list_of_orders": [{"order": "parallel spins", "energy_meV_per_magnetic_atom": 0}, {"order": "spins opposed in none of the Co–Co pairs at 2.87 Å and all at 4.73 Å", "energy_meV_per_magnetic_atom": 11.5}, {"order": "spins opposed in 1/4 of the Co–Co pairs at 2.87 Å and none at 4.73 Å", "energy_meV_per_magnetic_atom": 38}, {"order": "spins opposed in half of the Co–Co pairs at 2.87 Å and all at 4.73 Å", "energy_meV_per_magnetic_atom": 40}, {"order": "spins opposed in all of the Co–Co pairs at 2.87 Å and none at 4.73 Å", "energy_meV_per_magnetic_atom": 124}]}, "ground_state": {"method": "r²SCAN", "program": "dft", "energy_above_hull_meV_per_atom": 0}, "notes_on_the_results": {"notes": ["By their coarse meshes of k-points, the list's energies can be several meV off.", "Learned potentials relaxed some other structures of this formula and put them higher, and DFT didn't calculate them, so one may still be lower.", "This is the lowest state found from ten collinear starts. The list's distances and energies, per Co, are from rougher runs with fewer k-points, on the structure relaxed from parallel spins. The list leaves out further states, from +45 up."]}}